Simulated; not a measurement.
{"formula": "CoC2N4H2", "space_group": "Pnnm", "property": "electronic permittivity and Born charges", "method": {"name": "HSE06 perturbation theory, with the ions held, on the structure from r²SCAN, in its magnetic order", "program": "dft", "known_error": "In our tests of HSE06 on 15 magnetic insulators, beside four in which it gave no value or didn't finish, the electronic permittivity was typically 6% from the measured one, and no crystal's mean error was much over 10%, except in two compounds of Eu, whose values were 20 and 51% too high, but no tested crystal was molecular or hydrogen-bonded."}, "notes": ["The indices and the reflectance, at normal incidence, hold well below the gap and above the vibrations, and the polarisability is by Clausius and Mossotti's relation. A single permittivity is a mean over directions, and the single index and the reflectance follow from the mean electronic permittivity. The principal indices are listed lowest first, and the birefringence is their spread.", "Tensors have x along a and y in the plane of a and b, and a Born tensor is that of the atom at its site's listed position, with a row for each direction of the field. An element's sites are numbered in the structure's order.", "The structure's stability wasn't tested in HSE06.", "The remaining notes are on the crystal's structure and ground state.", "r²SCAN can choose the wrong magnetic order, or give one to a crystal that really has none."], "caution": "Some of these results are doubtful; see the notes after them.", "structure": {"cell": {"a": 6.581, "b": 8.629, "c": 3.261}, "sites": [["Co", "2a", 0, 0, 0], ["C", "4g", 0.1692, 0.3457, 0], ["N", "4g", 0.0766, 0.2299, 0], ["N", "4g", 0.2823, 0.469, 0], ["H", "4g", 0.1994, 0.5688, 0]], "relaxed_in": "r²SCAN", "starting_structure": "a calculated one from the Materials Project"}, "values": {"electronic_permittivity": 3.27, "refractive_index": 1.81, "principal_refractive_indices": [1.631, 1.792, 1.987], "birefringence": 0.356, "reflectance_below_the_gap": 0.083, "electronic_polarisability_Å3_per_formula_unit": 9.53, "electronic_permittivity_tensor": [[3.21, 0, 0], [0, 3.95, 0], [0, 0, 2.66]], "born_charges_e": [{"site": "Co", "mean": 2.19, "tensor": [[2.32, 0.42, 0], [-0.5, 1.97, 0], [0, 0, 2.28]]}, {"site": "C", "mean": 1.16, "tensor": [[1.04, 1.46, 0], [1.35, 2.27, 0], [0, 0, 0.18]]}, {"site": "N1", "mean": -1.11, "tensor": [[-1.03, -0.77, 0], [-0.42, -1.78, 0], [0, 0, -0.51]]}, {"site": "N2", "mean": -1.54, "tensor": [[-1.46, -0.71, 0], [-1.26, -1.97, 0], [0, 0, -1.2]]}, {"site": "H", "mean": 0.4, "tensor": [[0.3, -0.14, 0], [0.05, 0.5, 0], [0, 0, 0.39]]}]}, "ground_state": {"method": "r²SCAN", "program": "dft", "energy_above_hull_meV_per_atom": 173, "magnetic_order": "ferromagnetic"}, "notes_on_the_results": {"notes": ["Where the gap without exact exchange is narrow or closed, as it is here, HSE06's electronic permittivity can be far off.", "The remaining notes are on the crystal's structure and ground state.", "Without a U, the gap in r²SCAN of a compound with moments on an open d shell can be several times too narrow."]}, "run_times": {"this_property": ["HSE06 single point (18 atoms, 48 k-points, spin-polarised): 30 s on 16 vCPUs (Intel Xeon).", "HSE06 DFPT permittivity and Born charges with their ground state (18 atoms, 48 k-points, further k-points of its own for the field's response, spin-polarised): 1.7 min on 32 vCPUs (AMD EPYC).", "Together these used 62 vCPU-minutes."]}}